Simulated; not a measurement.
{"formula": "Cs4U(SCN)8", "space_group": "P4/n", "property": "electric field gradients and quadrupole couplings", "method": {"name": "r²SCAN+rVV10", "program": "dft", "known_error": "In our tests on 74 crystals, none a known magnet or with a U, 83 quadrupole couplings lay typically 10% from the measured ones, but small ones can be far off, and in four salts with nearly degenerate d orbitals Fe's Mössbauer splittings were mostly 1.6 to 3 times too large."}, "notes": ["The gradients are for atoms at rest. Vzz is the tensor's principal value of largest size. A coupling is the size of eQVzz/h, for the isotope's tabulated quadrupole moment Q (Stone, IAEA, INDC(NDS)-0833, 2021). A site's number counts its element's sites in the structure's order.", "Spin–orbit coupling is left out, which can move the gradients at and beside U. In our tests it moved some heavy elements' by next to nothing, and Bi's in Bi₂Se₃ by over half.", "The gradients are those of the magnetic state, whose order, uneven filling of the orbitals or slight distortion can give a site a gradient or an asymmetry that the structure's symmetry forbids. Where it makes a site's atoms differ, the largest is given. An NQR line leaves out the hyperfine field of that order, which would split it.", "The remaining notes are on the crystal's structure and ground state.", "A partly filled 5f shell has several states in r²SCAN, and a calculation can end in one that is up to 0.1 eV per atom above the lowest, with another gap and another ranking of the magnetic orders.", "The ground state's moments on uranium are the spins alone, without the orbital moments that spin–orbit coupling brings. The real moments on uranium, and their order, may be quite different, or they may vanish.", "r²SCAN puts the filled 5f levels of uranium too high and the empty ones too low, so the real gap may be much wider than r²SCAN's.", "With spin–orbit coupling a gap in r²SCAN+rVV10 is usually too narrow, so it needn't be nearer the real one than the gap without.", "r²SCAN+rVV10 can choose the wrong magnetic order, or give one to a crystal that really has none."], "caution": "The crystal's structure or ground state is in some doubt; see the notes after the results.", "structure": {"origin_choice": 2, "cell": {"a": 11.642, "c": 11.269}, "sites": [["Cs", "8g", 0.0899, 0.6082, 0.2454], ["U", "2c", 0.25, 0.25, 0.3064], ["C", "8g", 0.0013, 0.3478, 0.1407], ["C", "8g", 0.0213, 0.1687, 0.4986], ["N", "8g", 0.0841, 0.1983, 0.4223], ["N", "8g", 0.086, 0.3207, 0.1909], ["S", "8g", 0.067, 0.8757, 0.4015], ["S", "8g", 0.117, 0.6161, 0.9245]], "relaxed_in": "r²SCAN+rVV10", "starting_structure": "a calculated one from the Open Quantum Materials Database"}, "values": {"sites": {"Cs": {"Vzz_1e21_V_per_m2": 6.56, "asymmetry": 0.65, "isotope": "133Cs", "quadrupole_coupling_size_MHz": 0.544, "highest_NQR_line_MHz": 0.111}, "U": {"Vzz_1e21_V_per_m2": null}, "C1": {"Vzz_1e21_V_per_m2": -3.4, "asymmetry": 0.05}, "C2": {"Vzz_1e21_V_per_m2": -3.42, "asymmetry": 0.1}, "N1": {"Vzz_1e21_V_per_m2": -2.68, "asymmetry": 0.1, "Vzz_axis": "towards a neighbouring C", "isotope": "14N", "quadrupole_coupling_size_MHz": 1.32, "highest_NQR_line_MHz": 1.03}, "N2": {"Vzz_1e21_V_per_m2": -3.05, "asymmetry": 0.07, "Vzz_axis": "towards a neighbouring C", "isotope": "14N", "quadrupole_coupling_size_MHz": 1.51, "highest_NQR_line_MHz": 1.16}, "S1": {"Vzz_1e21_V_per_m2": 19.6, "asymmetry": 0.08, "isotope": "33S", "quadrupole_coupling_size_MHz": 32.9, "highest_NQR_line_MHz": 16.5}, "S2": {"Vzz_1e21_V_per_m2": 20.2, "asymmetry": 0.08, "isotope": "33S", "quadrupole_coupling_size_MHz": 34.0, "highest_NQR_line_MHz": 17.0}}}, "ground_state": {"method": "r²SCAN+rVV10", "program": "dft", "energy_above_hull_meV_per_atom": 139, "magnetic_order": "ferromagnetic", "kind_of_order_is_decided_in_this_method": false}, "notes_on_the_results": {"notes": ["In 10²¹ V/m², Vzz comes out as +13.3 (asymmetry 0.00) at U. That isn't given as a value, since the f shell may be partly filled, and this calculation can't be relied on for which of its orbitals are filled.", "By Löwdin's projections, N1's p orbital along the axis of Vzz holds 1.38 electrons, and the two across it 1.25 each on average; N2's p orbital along the axis of Vzz holds 1.38 electrons, and the two across it 1.25 each on average. These counts move charge from anions to cations, so they compare only between sites with like neighbours, and to about 0.03 electron. In our tests an imbalance of under 0.2 electron followed the gradient poorly.", "The remaining notes are on the crystal's structure and ground state.", "The magnetic order is undecided, since the lowest states are too close to rank with confidence. The spins lie 9.3 Å or more apart and hardly couple, so they would be paramagnetic at all but the lowest temperatures.", "The ground state's band edges weren't searched for again with spin–orbit coupling, so its gap with that may be too wide."]}, "run_times": {"this_property": ["r²SCAN+rVV10 single point with electric field gradients (58 atoms, 36 k-points, spin-polarised): 3.5 min on 16 vCPUs (AMD EPYC).", "r²SCAN+rVV10 single point (58 atoms, 36 k-points, spin-polarised): 3.4 min on 16 vCPUs (AMD EPYC).", "Together these used 1.8 vCPU-hours."]}}